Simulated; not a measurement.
{"formula": "Mg2Ag2In", "space_group": "C2/c", "property": "orbital make-up of the electronic states", "method": {"name": "r²SCAN, with Löwdin's projections of the states", "program": "our DFT code", "known_error": "In our tests on 61 crystals, our DFT code and VASP agreed within 0.05 eV on a centre and 1 point on a share nine times in ten, but another choice of orbitals often changes a share by 10 to 60% of itself, and typically moves a centre by 0.1 eV, or by 0.3 for an early metal's d and 0.7 for a metal's p."}, "notes": ["Our DFT code projects the states on free atoms' orbitals, made orthogonal by Löwdin's method, and our own script averages over energy, so counts and shares are approximate.", "A shell's centre is the mean energy of the middle 80% of its filled states, over all its element's atoms, and its marks are the means around their 10% and 90% points. Its count includes its share of the bonds, so a formally empty shell has one too.", "Energies are from the Fermi level, and states are counted down to −12 eV, or −17 for In 5s and In 5p. A shell may have gaps between its marks, so its centre is a mean and needn't be a level. Weight in a distant band can pull a mark far out, and the centre too.", "Densities of states are of both spins, and are converged to about 5%, except beside narrow peaks and in dips. Those at the Fermi level are averaged over about 0.1 eV, so beside a steep edge they take in its tail.", "These states are calculated without spin–orbit coupling, which would split In 5p."], "caution": "Some of these results are doubtful; see the notes after them.", "structure": {"cell": {"a": 10.119, "b": 5.232, "c": 7.762, "beta": 110.4}, "sites": [["Mg", "8f", 0.1865, 0.1616, 0.1488], ["Ag", "8f", 0.1082, 0.3314, 0.4581], ["In", "4e", 0, 0.7938, 0.25]], "relaxed_in": "r²SCAN", "starting_structure": "a calculated one from the Alexandria database"}, "values": {"filled_shells": {"Ag 4d": {"electrons_per_atom": 9.8, "centre_eV": -5.32, "lower_mark_eV": -6.1, "upper_mark_eV": -4.4}, "In 5s": {"electrons_per_atom": 1.5, "centre_eV": -5.97, "lower_mark_eV": -8.2, "upper_mark_eV": -1.8}, "In 5p": {"electrons_per_atom": 3.4, "centre_eV": -2.81, "lower_mark_eV": -6.0, "upper_mark_eV": -0.5}}, "states_at_the_fermi_level_per_eV_per_atom": 0.25, "mean_states_per_eV_per_atom_in_ranges_from_the_fermi_level": {"−1.5 to 0 eV": 0.31, "−0.3 to 0 eV": 0.28, "0 to 0.3 eV": 0.24, "0 to 1.5 eV": 0.25}, "shares_at_the_fermi_level_percent": {"In 5p": 41, "Ag 4d": 5, "In 5s": 4, "the rest": 49}, "states_at_the_fermi_level_per_eV_per_atom_of_its_element": {"Ag 4d": 0.033, "In 5s": 0.054, "In 5p": 0.52}}, "ground_state": {"method": "r²SCAN", "program": "our DFT code", "energy_above_hull_meV_per_atom": 18, "magnetic_order": "none"}, "notes_on_the_results": {"notes": ["Within 1.5 eV of the Fermi level the density of states, per eV and atom and averaged over about 0.1 eV, is highest (0.36) at −1.15 eV. Within 1.5 eV of the Fermi level it is lowest (0.17) at +0.65 eV.", "The rest of the states lies in shells that aren't named, such as most elements' outer s, or in no orbital, as between the atoms. At the Fermi level it is so large that the named shells are a poor description. Most metals' empty p shells aren't projected on, so their neighbours' counts and shares take in part of that weight."]}, "run_times": {"this_property": ["Our DFT code, r²SCAN single point with density of states (10 atoms, 320 k-points, 1,764-point k-mesh for the density of states): 37 s on 16 vCPUs (AMD EPYC)."]}}